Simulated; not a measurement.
{"formula": "LaVO4", "space_group": "P2_1/c", "property": "a calculation that gave no result", "of": "the paramagnet's gap, local moments and mass enhancement, from its d electrons' repulsion", "method": {"name": "DFT+DMFT, starting from the crystal as relaxed in r²SCAN", "program": "Quantum ESPRESSO 7.5", "settings": {"double_counting": "following", "kelvin": 600, "anion_u": true}, "in_general": "Dynamical mean-field theory solves open d shells' density–density repulsion by quantum Monte Carlo, without magnetic order, spin–orbit coupling or correlations between atoms. It starts from DFT, with a fixed U lowering anions' p levels. U is from linear response (±0.5 eV), and J 70% of the atom's. Gaps are mostly within 1 eV of measurement (Fe₂O₃'s is nearly doubled), γ within about threefold. Some Mott insulators stay metallic. Its bands are r²SCAN's, or PBEsol's if that loop fails, lets a d count run away or loses a high spin. In our tests its gaps on r²SCAN's and PBEsol's bands differed by up to about 0.8 eV, either way. On r²SCAN's its γ was lower in 9 of 10 metals, typically by 15%, and so further below measurement in 8. On r²SCAN's bands over a third of the high-spin oxides of Mn, Fe and Co didn't settle, and so got no values. On PBEsol's, the fluoride MnF₂'s gap is 2 to 4 eV too narrow. Quantum ESPRESSO gives the bands and U. TRIQS gives the orbitals and lattice sums, and w2dynamics the Monte Carlo, which TRIQS repeats. Our own scripts run the loop, fit the self-energy, and derive gaps, masses and γ."}, "notes": ["Its times may leave out other runs that it had begun."], "structure": {"cell": {"a": 6.724, "b": 7.29, "c": 8.4, "beta": 125.73}, "sites": [["La", "4e", 0.1756, 0.1564, 0.2781], ["V", "4e", 0.3138, 0.6649, 0.1988], ["O", "4e", 0.1116, 0.6562, 0.6141], ["O", "4e", 0.1814, 0.0016, 0.7541], ["O", "4e", 0.3424, 0.6054, 0.0181], ["O", "4e", 0.391, 0.2202, 0.1183]], "relaxed_in": "r²SCAN", "starting_structure": "a measured one from the Crystallography Open Database"}, "notes_on_the_results": {"notes": ["In PBEsol without spin, the d shell of V has under 0.25 states in the nearest 1.5 eV of the filled bands or of the empty ones. That is this method's cut-off, so it finds no open shell to correlate."]}, "run_times": {"this_calculation": ["Quantum ESPRESSO, PBEsol ground state with its orbital projections (24 atoms): 37 s on 16 vCPUs (Intel Xeon)."]}}